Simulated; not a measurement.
{"material": "amorphous SiO₂/largely crystalline HfO₂ with an oxide layer of 75% Th and 25% Mg", "family": "dipole layers between amorphous silica and largely crystalline hafnia", "design": {"dopant": "Th", "codopant": "Mg", "share": 25}, "added_cations_1e14_per_cm2": {"Mg": 1.81, "Th": 5.44}, "method": "Learned potentials made this structure. NEP89 quenched the two films, and PET-MAD relaxed them, and then, with every mass set to 25 u, melted the middle of the stack at 5000 K, held it at 3200 K for 4.5 ps, cooled it to 1400 K in 9 ps and then to 100 K, and relaxed it. r²SCAN at 500 eV (PAW, Γ point, dipole correction) then relaxed it for up to 12 steps, towards 0.12 eV/Å. Atoms tagged 0 stayed where the potentials put them, and those tagged 2 moved as one body. The undoped stacks' and crystalline oxides' values were calculated beforehand in the DFT code, with the same PAW files. A threshold shift is the vacuum step of a blank, which is the same stack with a layer of HfO₂, less this stack's.", "check_against_measurements": "This method missed its check: for six elements, differences between mean shifts were 0.32 V off, where 0.25 was allowed and predicting no change gives 0.44. That supports a large change's direction, and not its size. The other quantities are unchecked. No measured shift was compared for Th.", "limits": "There is no silicon channel, gate metal or fixed charge, and the layer was put at the interface by hand. The potentials have no explicit long-range electrostatics. PET-MAD's energies favour large dipoles more than r²SCAN's do, so it probably exaggerates differences between layers. The slab's free faces can set its gap. The melt's height is fixed by an assumed volume for each oxide, which the added thickness mostly repeats.", "note": "This is one small glass. Its step scatters from glass to glass by 0.6 to 1.2 V, depending on the layer, so only the mean of many is a prediction. A state's shares are as the DFT code divides it among the atoms, and another division would give other shares.", "zero_of_the_shifts": "The blank only adds HfO₂ to HfO₂, which should shift nothing, yet its vacuum step lies 0.26 ± 0.05 V from that of the stack with no layer, for an unknown cause. So the zero of these shifts is unsure by about that much, and those from the blank were mostly more negative than the measured ones.", "threshold_shift_of_all_cells_V": {"mean": -0.426, "standard_error": 0.066, "cells": 126, "mean_from_the_stack_with_no_layer": -0.151}, "r2SCAN": {"vacuum_step_hafnia_less_silica_eV": -0.872, "slab_gap_eV": 4.425, "highest_filled_state_shares": {"Si": 0.01, "O": 0.93, "Hf": 0.0, "Th": 0.04, "Mg": 0.01}, "lowest_empty_state_shares": {"Si": 0.0, "O": 0.41, "Hf": 0.56, "Th": 0.03, "Mg": 0.0}, "threshold_shift_V": -0.395, "largest_force_left_eV_per_angstrom": 0.097, "dopants": {"Mg": {"effective_coordination_number": 3.81, "oxygen_bond_angstrom": 2.007, "share_of_its_oxygens_on_Si": 0.88, "share_of_its_oxygens_on_Hf": 0.0}, "Th": {"effective_coordination_number": 6.07, "oxygen_bond_angstrom": 2.375, "share_of_its_oxygens_on_Si": 0.54, "share_of_its_oxygens_on_Hf": 0.43}}, "Si_O_Si_bridges": 38, "oxygens_on_one_Si": 19, "O_O_bonds": 0}, "structure_from_the_learned_potentials": {"cell_angstrom": [10.5, 10.5, 29.0], "elements": "Si O Si O O O O O O Si O O Si O O O Si O O O Si O O O Si O O O O O Si O Si Si Si Si Si Si O O O O O Si Si O O O Si O O Si O Si Si O O Si O Si O O O O Si O O O O O Si O O O O Hf O O O O Hf O O Hf O Hf Hf O O O O O Hf O Hf O Hf O Hf Hf Hf O Hf O Hf O Hf O Hf O O Hf O O Hf O Hf O O O O O O Hf Hf Hf Hf O O O O Hf O O O O O O O O O Hf O O O O O Th O O O Th Th O O Th O Th Mg O O Th O Mg O O", "tags": "1101011001111011100000001111101011110001110010010010100110011011100100011222211212221212111121121112121222112221121122111211122112222222111122121111111111111111111111", "positions_angstrom": [[9.792, 3.936, 13.083], [1.982, 1.608, 15.001], [9.562, 9.841, 6.439], [0.19, 8.724, 12.152], [8.583, 8.67, 5.831], [0.198, 2.862, 12.282], [4.259, 1.288, 13.928], [3.155, 3.699, 7.994], [9.185, 4.072, 5.734], [3.148, 5.47, 11.349], [3.859, 10.01, 10.292], [2.568, 1.854, 11.716], [7.998, 8.22, 9.574], [2.905, 9.26, 7.726], [3.012, 6.956, 11.959], [5.971, 3.552, 10.042], [2.744, 9.68, 9.284], [1.441, 1.63, 7.43], [7.373, 2.01, 5.913], [2.531, 6.176, 7.444], [7.741, 3.559, 6.365], [5.068, 5.57, 7.724], [2.299, 7.861, 5.503], [6.284, 1.317, 8.185], [3.448, 2.347, 14.901], [1.239, 2.881, 9.702], [9.612, 8.454, 9.598], [4.345, 4.585, 12.006], [1.439, 7.275, 14.151], [8.574, 0.166, 7.456], [6.022, 8.899, 16.366], [7.752, 3.458, 8.021], [2.913, 7.515, 13.492], [6.913, 2.556, 9.109], [5.85, 4.04, 11.608], [7.95, 0.367, 10.966], [7.122, 0.737, 6.928], [2.515, 6.272, 5.826], [0.587, 4.054, 7.449], [4.144, 2.011, 16.343], [7.794, 1.79, 10.202], [3.499, 5.696, 9.798], [2.121, 0.061, 5.525], [1.067, 1.28, 5.861], [8.021, 6.153, 11.946], [4.037, 5.784, 5.349], [10.129, 0.573, 5.526], [1.28, 9.697, 9.848], [3.575, 5.255, 8.278], [0.416, 9.106, 6.95], [6.567, 5.432, 12.09], [7.108, 8.424, 6.53], [7.325, 9.562, 10.196], [5.492, 5.781, 6.163], [1.964, 9.177, 6.4], [9.052, 4.881, 11.978], [9.569, 0.197, 10.973], [1.657, 3.068, 8.166], [7.347, 8.009, 8.089], [1.522, 2.952, 11.32], [7.835, 6.904, 10.508], [6.373, 9.893, 6.37], [7.352, 8.006, 16.286], [1.855, 4.561, 11.56], [10.417, 9.35, 10.703], [0.985, 2.749, 5.152], [1.237, 5.369, 5.278], [8.382, 7.136, 13.17], [6.233, 7.219, 5.897], [6.572, 4.59, 5.837], [0.334, 4.105, 5.849], [3.261, 9.123, 13.544], [9.888, 1.055, 17.948], [2.385, 8.078, 22.028], [0.622, 3.145, 23.843], [4.134, 6.965, 22.315], [5.879, 5.558, 21.829], [0.746, 9.383, 19.87], [4.081, 1.439, 20.151], [7.638, 0.338, 23.78], [5.953, 10.482, 19.755], [4.13, 3.149, 23.842], [0.628, 0.336, 23.786], [4.127, 1.714, 22.317], [2.562, 6.564, 18.033], [0.634, 6.962, 22.322], [9.25, 5.169, 19.74], [7.626, 3.148, 23.839], [9.256, 3.597, 18.384], [6.694, 4.749, 15.126], [9.46, 8.818, 18.178], [2.341, 1.354, 18.165], [9.376, 4.297, 23.416], [10.429, 4.929, 14.239], [5.829, 5.236, 19.734], [2.372, 0.301, 21.831], [9.503, 10.428, 19.649], [0.862, 9.771, 15.531], [7.432, 2.621, 18.488], [2.376, 4.297, 23.416], [2.404, 0.058, 19.712], [5.878, 2.829, 22.021], [0.766, 7.902, 18.278], [4.126, 5.588, 23.783], [0.624, 1.711, 22.314], [4.14, 8.397, 23.843], [7.681, 7.799, 18.443], [4.171, 9.386, 19.84], [5.879, 4.298, 23.41], [7.633, 8.397, 23.841], [5.884, 8.081, 22.02], [4.163, 7.866, 18.469], [0.572, 6.681, 19.904], [9.377, 5.557, 21.836], [2.403, 5.274, 19.674], [2.424, 3.934, 18.01], [9.387, 9.55, 23.412], [9.387, 8.079, 22.028], [7.502, 4.099, 20.035], [0.638, 1.437, 20.177], [5.83, 6.66, 18.317], [0.638, 8.394, 23.849], [8.73, 6.076, 17.984], [4.127, 2.618, 18.387], [0.695, 2.746, 18.483], [7.629, 1.713, 22.31], [5.886, 9.547, 23.412], [7.672, 6.662, 20.21], [7.683, 9.366, 19.878], [5.881, 0.305, 21.829], [7.625, 5.59, 23.788], [7.634, 6.964, 22.316], [4.13, 0.338, 23.785], [2.375, 2.825, 22.031], [9.382, 0.304, 21.825], [2.37, 5.553, 21.833], [2.441, 9.144, 17.941], [5.829, 1.312, 18.298], [4.044, 6.673, 20.183], [4.483, 8.269, 16.376], [0.628, 5.586, 23.793], [2.385, 9.547, 23.417], [7.739, 1.367, 20.087], [9.376, 2.832, 22.023], [0.662, 4.181, 19.919], [3.759, 6.494, 14.429], [8.836, 10.459, 14.617], [9.892, 8.403, 14.241], [8.882, 2.965, 14.076], [4.092, 4.127, 19.905], [7.904, 2.398, 16.436], [3.078, 10.095, 15.71], [10.199, 1.337, 15.636], [0.345, 3.465, 16.441], [7.248, 0.427, 12.403], [6.828, 1.474, 14.277], [3.412, 3.93, 14.674], [8.535, 4.638, 16.006], [5.048, 5.048, 14.12], [5.855, 3.851, 18.118], [6.006, 9.189, 18.036], [1.764, 5.403, 15.694], [5.843, 10.201, 15.464], [3.564, 0.317, 12.206], [0.338, 6.888, 16.519], [6.17, 2.972, 12.736]]}, "structure_after_r2SCAN": {"cell_angstrom": [10.5, 10.5, 29.0], "elements": "Si O Si O O O O O O Si O O Si O O O Si O O O Si O O O Si O O O O O Si O Si Si Si Si Si Si O O O O O Si Si O O O Si O O Si O Si Si O O Si O Si O O O O Si O O O O O Si O O O O Hf O O O O Hf O O Hf O Hf Hf O O O O O Hf O Hf O Hf O Hf Hf Hf O Hf O Hf O Hf O Hf O O Hf O O Hf O Hf O O O O O O Hf Hf Hf Hf O O O O Hf O O O O O O O O O Hf O O O O O Th O O O Th Th O O Th O Th Mg O O Th O Mg O O", "tags": "1101011001111011100000001111101011110001110010010010100110011011100100011222211212221212111121121112121222112221121122111211122112222222111122121111111111111111111111", "positions_angstrom": [[9.804, 3.838, 12.868], [2.087, 1.446, 14.721], [9.562, 9.841, 6.439], [0.108, 8.572, 12.133], [8.583, 8.67, 5.831], [0.265, 2.716, 12.209], [4.369, 1.14, 13.676], [3.155, 3.699, 7.994], [9.185, 4.072, 5.734], [3.126, 5.437, 11.298], [3.977, 9.94, 10.225], [2.664, 1.788, 11.603], [8.046, 8.213, 9.544], [2.905, 9.26, 7.726], [2.94, 6.941, 11.825], [5.935, 3.458, 9.974], [2.804, 9.595, 9.297], [1.441, 1.63, 7.43], [7.373, 2.01, 5.913], [2.531, 6.176, 7.444], [7.741, 3.559, 6.365], [5.068, 5.57, 7.724], [2.299, 7.861, 5.503], [6.284, 1.317, 8.185], [3.533, 2.194, 14.605], [1.228, 2.851, 9.679], [9.66, 8.434, 9.528], [4.351, 4.575, 11.897], [1.525, 7.197, 14.092], [8.574, 0.166, 7.456], [6.094, 8.662, 16.043], [7.752, 3.458, 8.021], [2.959, 7.441, 13.372], [6.948, 2.524, 9.091], [5.828, 3.975, 11.515], [8.054, 0.366, 10.905], [7.122, 0.737, 6.928], [2.515, 6.272, 5.826], [0.587, 4.054, 7.449], [4.296, 1.88, 16.024], [7.912, 1.787, 10.128], [3.476, 5.708, 9.768], [2.121, 0.061, 5.525], [1.067, 1.28, 5.861], [8.065, 6.035, 11.833], [4.037, 5.784, 5.349], [10.129, 0.573, 5.526], [1.378, 9.561, 9.938], [3.575, 5.255, 8.278], [0.416, 9.106, 6.95], [6.601, 5.344, 11.932], [7.108, 8.424, 6.53], [7.404, 9.573, 10.14], [5.492, 5.781, 6.163], [1.964, 9.177, 6.4], [9.09, 4.75, 11.72], [9.668, 0.157, 10.931], [1.657, 3.068, 8.166], [7.347, 8.009, 8.089], [1.588, 2.873, 11.267], [7.886, 6.899, 10.467], [6.373, 9.893, 6.37], [7.458, 7.804, 15.952], [1.868, 4.487, 11.539], [10.45, 9.255, 10.703], [0.985, 2.749, 5.152], [1.237, 5.369, 5.278], [8.415, 6.874, 13.154], [6.233, 7.219, 5.897], [6.572, 4.59, 5.837], [0.334, 4.105, 5.849], [3.332, 9.032, 13.414], [9.952, 0.871, 17.621], [2.485, 7.808, 21.68], [0.722, 2.875, 23.495], [4.234, 6.694, 21.967], [5.98, 5.288, 21.481], [0.823, 9.144, 19.534], [4.172, 1.18, 19.804], [7.738, 0.068, 23.432], [6.046, 10.239, 19.41], [4.23, 2.879, 23.493], [0.728, 0.066, 23.438], [4.228, 1.444, 21.968], [2.615, 6.312, 17.678], [0.734, 6.692, 21.973], [9.358, 4.931, 19.418], [7.726, 2.877, 23.491], [9.377, 3.395, 18.069], [6.71, 4.625, 14.979], [9.534, 8.606, 17.844], [2.471, 1.065, 17.774], [9.476, 4.027, 23.068], [10.44, 4.841, 14.006], [5.943, 4.99, 19.393], [2.472, 0.031, 21.483], [9.588, 10.205, 19.288], [0.92, 9.669, 15.36], [7.565, 2.39, 18.173], [2.476, 4.026, 23.068], [2.499, -0.196, 19.366], [5.978, 2.559, 21.673], [0.834, 7.671, 17.984], [4.226, 5.318, 23.434], [0.724, 1.441, 21.966], [4.24, 8.127, 23.495], [7.758, 7.587, 18.14], [4.275, 9.132, 19.502], [5.979, 4.028, 23.062], [7.734, 8.127, 23.493], [5.984, 7.811, 21.672], [4.246, 7.609, 18.139], [0.658, 6.433, 19.586], [9.477, 5.287, 21.488], [2.51, 5.013, 19.34], [2.545, 3.67, 17.711], [9.487, 9.28, 23.064], [9.487, 7.809, 21.68], [7.614, 3.851, 19.719], [0.763, 1.189, 19.822], [5.926, 6.429, 17.988], [0.739, 8.124, 23.5], [8.792, 5.867, 17.697], [4.252, 2.394, 18.072], [0.796, 2.517, 18.149], [7.729, 1.443, 21.962], [5.987, 9.276, 23.063], [7.756, 6.42, 19.882], [7.77, 9.122, 19.566], [5.981, 0.034, 21.481], [7.725, 5.32, 23.44], [7.734, 6.694, 21.968], [4.23, 0.068, 23.437], [2.475, 2.555, 21.683], [9.482, 0.034, 21.477], [2.47, 5.283, 21.485], [2.528, 8.881, 17.653], [5.949, 1.079, 17.963], [4.129, 6.414, 19.833], [4.56, 8.038, 16.079], [0.728, 5.316, 23.445], [2.485, 9.277, 23.069], [7.851, 1.113, 19.75], [9.476, 2.562, 21.675], [0.775, 3.931, 19.597], [3.82, 6.338, 14.19], [8.859, 10.279, 14.484], [9.878, 8.2, 14.267], [8.853, 2.892, 13.818], [4.205, 3.877, 19.59], [7.996, 2.242, 16.14], [3.145, 9.978, 15.564], [10.274, 1.22, 15.257], [0.472, 3.283, 16.134], [7.305, 0.439, 12.305], [6.797, 1.394, 14.186], [3.452, 3.777, 14.421], [8.595, 4.56, 15.736], [5.119, 4.904, 13.939], [5.972, 3.614, 17.811], [6.102, 8.948, 17.71], [1.848, 5.225, 15.436], [5.876, 9.997, 15.208], [3.65, 0.21, 12.061], [0.294, 6.656, 16.255], [6.091, 2.949, 12.684]]}, "run_times": ["melt and quench of 2 cells with the learned potential PET-MAD, 64 runs (166 atoms): 3,061 to 6,061 s each on 4 vCPUs (AMD EPYC, Intel Xeon).", "r²SCAN relaxation, 127 runs (166 atoms): 162 to 914 s each on 16 vCPUs (AMD EPYC, Intel Xeon).", "HSE06 single point, 4 runs (166 atoms): 492 to 948 s each on 16 vCPUs (AMD EPYC, Intel Xeon)."]}